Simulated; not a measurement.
{"formula": "C16H16O2S", "space_group": "P-1", "property": "refractive index and optical absorption", "method": {"name": "r²SCAN+rVV10 by independent particles, moved to HSE06's gap, without excitons, local fields, phonons or spin–orbit coupling", "program": "dft", "known_error": "In our tests on three crystals of molecules or rare-gas atoms the refractive index was 6 to 9% too high, partly because their relaxed cells are denser than the measured ones."}, "notes": ["Local fields, which are strong in a molecule or a molecular ion, would lower the index most along its bonds, and can halve the birefringence, though they hardly changed a carbonate's.", "The onsets rest on HSE06's gap, which is too narrow in such crystals, and leave out excitons, which lower a real edge and so take back much of that error, or reverse it. In our two tests, that gap lay 0.3 and 0.4 eV above the measured edge of absorption.", "Coordinates of k are in the reciprocal axes of the conventional cell.", "The remaining notes are on the crystal's structure and ground state.", "In a crystal of molecules, the gap in r²SCAN+rVV10 was typically 35 to 45% narrower than by G₀W₀ in our tests."], "structure": {"cell": {"a": 7.464, "b": 8.013, "c": 11.378, "alpha": 85.6, "beta": 83.23, "gamma": 71.89}, "sites": [["C", "2i", 0.0401, 0.4417, 0.2149], ["C", "2i", 0.0661, 0.709, 0.0517], ["C", "2i", 0.1128, 0.3067, 0.9075], ["C", "2i", 0.1275, 0.4417, 0.8225], ["C", "2i", 0.2151, 0.4595, 0.1726], ["C", "2i", 0.2299, 0.5946, 0.0912], ["C", "2i", 0.2395, 0.9971, 0.3492], ["C", "2i", 0.237, 0.7051, 0.4436], ["C", "2i", 0.2516, 0.8723, 0.455], ["C", "2i", 0.246, 0.4025, 0.5194], ["C", "2i", 0.2571, 0.5818, 0.5377], ["C", "2i", 0.2781, 0.9176, 0.5656], ["C", "2i", 0.2801, 0.1799, 0.9535], ["C", "2i", 0.2945, 0.7996, 0.6638], ["C", "2i", 0.2893, 0.629, 0.6485], ["C", "2i", 0.307, 0.8654, 0.7815], ["H", "2i", 0.0316, 0.3361, 0.2784], ["H", "2i", 0.0731, 0.8148, -0.0118], ["H", "2i", 0.0937, 1.0476, 0.3258], ["H", "2i", 0.1361, 0.3705, 0.5808], ["H", "2i", 0.168, 0.9525, 0.8141], ["H", "2i", 0.2862, 0.1085, 0.3662], ["H", "2i", 0.2143, 0.6684, 0.3578], ["H", "2i", 0.2136, 0.3947, 0.4294], ["H", "2i", 0.2862, 0.0483, 0.577], ["H", "2i", 0.3416, 0.367, 0.2045], ["H", "2i", 0.3668, 0.6104, 0.0603], ["H", "2i", 0.4053, 0.9431, 0.7733], ["H", "2i", 0.3268, 0.9301, 0.2725], ["H", "2i", 0.3803, 0.3023, 0.5338], ["H", "2i", 0.3685, 0.969, 0.0479], ["H", "2i", 0.3495, 0.7598, 0.8483], ["O", "2i", 0.2453, 0.0575, 0.029], ["O", "2i", 0.4429, 0.1852, 0.9227], ["S", "2i", 0.3486, 0.4628, 0.763]], "relaxed_in": "r²SCAN+rVV10", "starting_structure": "a measured one from the Crystallography Open Database"}, "values": {"refractive_index_at_long_wavelengths": 1.83, "electronic_permittivity": 3.33, "refractive_index_at_589_nm": 1.89, "refractive_index_at_589_nm_by_polarisation": {"at 41° from c": 1.72, "at 16° from a": 1.88, "at 43° from b": 2.05}, "birefringence_at_long_wavelengths": 0.273, "birefringence_at_589_nm": 0.326, "abbe_number": 16, "onset_of_direct_absorption_at_1_per_μm_eV": 3.49, "onset_above_band_gap_eV": 0.06, "onset_of_direct_absorption_at_10_per_μm_eV": 3.5, "direct_absorption_at_589_nm_per_μm": 0, "efficiency_of_an_ideal_solar_cell_0.5_μm_thick_by_direct_absorption_percent": 1.2}, "ground_state": {"method": "r²SCAN+rVV10", "program": "dft", "energy_above_hull_meV_per_atom": 130, "magnetic_order": "none"}, "notes_on_the_results": {"notes": ["Every transition is moved up by 0.74 eV, which makes the least direct gap 3.49 eV, as in HSE06. The band gap in HSE06 is 3.43 eV, and without phonons nothing is absorbed between the two.", "The transition across r²SCAN+rVV10's least direct gap, at the zone-boundary point k = (0.5, 0, 0.5), is weak: its Kane energy 2|p|²/m is 0.44 eV, as a mean over polarisations. The first transition at that point whose mean Kane energy is 1 eV or more lies 1.50 eV higher. But absorption is strong just above that gap, so the transition across the least direct gap doesn't describe the edge.", "Some polarisation reaches 1 per μm at 3.49 eV, and each has done so by 4.34 eV. But they don't all reach it at once until 4.70 eV.", "Up to 10 eV, the mean ε₂, smoothed by 0.1 eV, has peaks of 1.3 at 3.6 eV, 1.1 at 4.0 eV, 6.2 at 5.2 eV and 2.5 at 6.4 eV.", "The remaining notes are on the crystal's structure and ground state.", "Its volume ends 7% smaller than in the measured structure from which it began. The calculation leaves out thermal and zero-point expansion."]}, "run_times": {"this_property": ["HSE06 single point with band energies (70 atoms, 18 k-points, bands at 7 k-points): 80 s on 32 vCPUs (Intel Xeon).", "r²SCAN+rVV10 single point with independent-particle optics (70 atoms, 32 k-points, 259 bands, k·p interpolation between the k-points): 29 s on 16 vCPUs (AMD EPYC).", "r²SCAN+rVV10 single point with independent-particle optics (70 atoms, 32 k-points, 1 k-point for the optics, 96 empty bands): 67 s on 16 vCPUs (Intel Xeon).", "Together these used 68 vCPU-minutes."]}}